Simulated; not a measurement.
{"formula": "K2AgCeCl8", "space_group": "P-1", "property": "effective masses", "method": {"name": "r²SCAN+rVV10 without spin–orbit coupling or phonons, as the bare bands' conductivity masses, averaged over each edge's carriers at 300 K", "program": "The DFT code and BoltzTraP2 26.3.1"}, "notes": ["A carrier's mass is the harmonic mean over directions.", "The distance to the next band is the least at one k-point, among the states within 0.1 eV of the edge.", "The moments are held in their order, which a real crystal may have lost at 300 K. Another order, even of nearly the same energy, can halve or double a heavy mass.", "Values are capped at 50 mₑ. A heavier mass is only rough, and the interpolation's noise can make it far too light.", "The remaining notes are on the crystal's structure and ground state.", "Without a U, the gap in r²SCAN+rVV10 of a compound with moments on an open d shell can be several times too narrow.", "r²SCAN+rVV10 can choose the wrong magnetic order, or give one to a crystal that really has none."], "caution": "Some of these results are doubtful; see the notes after them.", "values": {"electron_mass_mₑ": "over 50", "electron_masses_by_direction_mₑ": {"along [101]": 20, "at 21° from [1−10]": "over 50", "at 8° from [11−1]": "over 50"}, "electron_density_of_states_mass_mₑ": 15, "effective_density_of_conduction_states_at_300_K_per_cm3": 1.5e+21, "distance_to_the_next_conduction_band_of_its_spin_eV": 0.08, "hole_mass_mₑ": "over 50", "hole_masses_by_direction_mₑ": {"at 4° from [101]": "over 50", "at 18° from [1−1−1]": "over 50", "at 23° from [11−1]": "over 50"}, "hole_density_of_states_mass_mₑ": 17, "effective_density_of_valence_states_at_300_K_per_cm3": 1.8e+21, "distance_to_the_next_valence_band_of_its_spin_eV": 0.34}, "structure": {"cell": {"a": 6.76, "b": 7.275, "c": 7.981, "alpha": 77.32, "beta": 76.94, "gamma": 71.9}, "sites": [["K", "2i", 0.4224, 0.3591, 0.2802], ["Ag", "1a", 0, 0, 0], ["Ce", "1b", 0, 0, 0.5], ["Cl", "2i", 0.2466, 0.037, 0.1846], ["Cl", "2i", 0.1914, 0.6286, 0.5592], ["Cl", "2i", 0.1869, 0.6612, 0.0128], ["Cl", "2i", 0.2659, 0.0857, 0.642]], "relaxed_in": "r²SCAN+rVV10", "starting_structure": "a calculated one from the Alexandria database"}, "ground_state": {"method": "r²SCAN+rVV10", "program": "dft", "energy_above_hull_meV_per_atom": 61, "magnetic_order": "antiferromagnetic", "kind_of_order_is_decided_in_this_method": false}, "notes_on_the_results": {"notes": ["Electrons: 19.5 mₑ along [101], 560 at 21° from [1−10] and 850 at 8° from [11−1], with a harmonic mean of 55. Their density-of-states mass, with all bands and valleys, is 15.0 mₑ. At the edge's own wavevector, the next band of its spin lies 0.12 eV higher. Among the states within 0.1 eV of the edge, that vertical distance falls to about 0.08 eV.", "Holes: 74 mₑ at 4° from [101], 420 at 18° from [1−1−1] and 940 at 23° from [11−1], with a harmonic mean of 180. Their density-of-states mass, with all bands and valleys, is 17.3 mₑ. At the edge's own wavevector, the next band of its spin lies 0.38 eV lower. Among the states within 0.1 eV of the edge, that vertical distance falls to about 0.34 eV.", "The gap of these bands, 0.65 eV, is well under HSE06's, 1.65, so their edges may be other states than the real ones, or have other shapes.", "The conduction band may be cerium's 4f, which r²SCAN misplaces.", "The magnetic cell is twice as large as the crystal's primitive cell. That folds the bands, so the next band can be the same one, brought from another wavevector.", "The remaining notes are on the crystal's structure and ground state.", "The crystal's relaxation moved far from the starting structure.", "The magnetic order is undecided, since the lowest states are too close to rank with confidence.", "The gap depends on the order: in r²SCAN+rVV10 and on the same k-points, another state, with a net moment of 1.0 μB per formula unit, has a gap that is 0.09 eV narrower."], "on_the_method": {"known_error": "We have no test on magnets or on bands as narrow as its electrons' and holes', whose masses depend strongly on the functional, and whose real carriers often hop as small polarons."}}, "run_times": {"this_property": ["r²SCAN+rVV10 single point with band energies, 7 runs (24 atoms, 60 k-points, spin-polarised): from 27 s (bands at 1 k-point) to 3.3 min (bands at 160 k-points) on 16 vCPUs, summing to 13 min.", "BoltzTraP2, band interpolation and Boltzmann transport (24 atoms, 28 bands, 43 irreducible k-points): 6 s on 4 vCPUs (AMD EPYC).", "Together these used 3.5 vCPU-hours."]}}